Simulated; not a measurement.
{"formula": "NbRh", "space_group": "Pmma", "property": "vacancy", "of": {"defect": "Rh vacancy", "site": ["Rh", "2f", 0.25, 0.5, 0.5347], "charge": 0}, "method": {"name": "r²SCAN supercell, relaxed in a fixed cell", "program": "dft", "known_error": "In 25 pure metals the vacancy's energy was 0.3 eV from the measured one on average and up to 1.1 eV off; no alloy or metallic compound was checked, and of magnetic compounds only two oxides, whose O vacancies were 0.3 and 0.9 eV too high."}, "notes": ["It is in a supercell of 72 atoms that repeats every 9.7 Å.", "In the compound the chemical potential of Rh is at most its element's, and wherever it is lower, the vacancy costs less by as much.", "An element's sites are numbered in the order in which the structure lists them."], "caution": "The crystal's structure or ground state is in some doubt; see the notes after the results.", "values": {"formation_energy_with_its_atom_put_in_its_element_eV": 2.91, "the_same_with_no_atom_moved_eV": 3.17, "element_as": "fcc Rh (space group Fm-3m)", "change_of_net_moment_muB": 0.0}, "structure": {"cell": {"a": 13.673, "b": 2.845, "c": 4.826}, "sites": [["Nb", "2e", 0.25, 0, 0.047], ["Nb", "4i", 0.0846, 0, 0.6708], ["Rh", "2f", 0.25, 0.5, 0.5347], ["Rh", "4j", 0.0827, 0.5, 0.1728]], "relaxed_in": "r²SCAN", "starting_structure": "a calculated one from the Materials Project"}, "ground_state": {"method": "r²SCAN", "program": "dft", "energy_above_hull_meV_per_atom": 5, "magnetic_order": "none"}, "notes_on_the_results": {"notes": ["Of the sites that DFT relaxed, the cheapest is Rh1.", "Relaxing moves the nearest atoms: 8 Nb by between 0.12 Å inwards and 0.11 Å outwards; 4 Rh by 0.02 Å outwards.", "A learned potential (PET-OMat) gave DFT its first guesses, and found no other low minimum by pushing the atoms around this vacancy. Also relaxed: Rh2, 0.09 eV higher (its largest move is Rh's 0.10 Å).", "The remaining notes are on the crystal's structure and ground state.", "Another structure of this formula, a measured one (COD 2310202) in space group P4/mmm, lies 5 meV per atom below the crystal."]}, "run_times": {"this_property": ["The learned potential PET-OMat, relaxations of a supercell with a vacancy (71 atoms, 2 defect positions): 46 s on 16 vCPUs (AMD EPYC).", "r²SCAN relaxation in a fixed cell, 3 runs (18 k-points, 5 steps): from 57 s to 2.4 min (both of those: 71 atoms) on 16 vCPUs, summing to 5.2 min.", "r²SCAN single point, 9 runs: from 21 s (12 atoms, 864 k-points) to 6.3 min (71 atoms, 144 k-points) on 16 vCPUs, summing to 27 min.", "r²SCAN single point (12 atoms, 108 k-points): 19 s on 4 vCPUs (Intel Xeon).", "Together these used 8.7 vCPU-hours.", "Its runs, timed or not, include those on the perfect crystal, but not any shared ones behind its element's energy."]}}